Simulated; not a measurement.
{"formula": "NiIrO4", "space_group": "P2/c", "property": "Bader charges", "method": {"name": "r²SCAN+U (U = 2.4 eV on Ni), with Bader's analysis of the density", "program": "our DFT code", "known_error": "In our tests on over 100 crystals, our DFT code's and VASP's mean charges of an element differed by 0.01 e in the median, and by about 0.3 e at most, in perchlorates, where our DFT code's match a calculation with all the electrons."}, "notes": ["A Bader charge is not an oxidation state: in a salt it's usually smaller, and in an alloy it also counts how the atoms share the space.", "Our own script averages the atoms' charges, and gives any maximum of the density on a bond between two like atoms of a non-metal or metalloid to those atoms.", "The values leave out spin–orbit coupling.", "The remaining notes are on the crystal's structure and ground state.", "The ground state's two gaps alone don't show whether spin–orbit coupling has inverted the bands.", "The magnetic orders were compared without spin–orbit coupling, which is strong on Ir, and can change which is lowest.", "r²SCAN+U can choose the wrong magnetic order, or give one to a crystal that really has none."], "caution": "The crystal's structure or ground state is in some doubt; see the notes after the results.", "values": {"mean_charges_e": {"Ni": 1.44, "Ir": 2.23, "O": -0.92}, "mean_basin_volumes_Å3": {"Ni": 8.3, "Ir": 10.8, "O": 10.7}}, "structure": {"cell": {"a": 4.424, "b": 5.559, "c": 5.026, "beta": 91.23}, "sites": [["Ni", "2e", 0, 0.1499, 0.25], ["Ir", "2f", 0.5, 0.6599, 0.25], ["O", "4g", 0.2407, 0.1172, 0.5914], ["O", "4g", 0.2712, 0.3916, 0.0707]], "relaxed_in": "r²SCAN+U (U = 2.4 eV on Ni)", "starting_structure": "a calculated one from the Open Quantum Materials Database"}, "ground_state": {"method": "r²SCAN+U", "program": "our DFT code", "energy_above_hull_meV_per_atom": 39, "magnetic_order": "antiferromagnetic"}, "notes_on_the_results": {"notes": ["The remaining notes are on the crystal's structure and ground state.", "The crystal's relaxation began in space group P-1 with 12 atoms in the primitive cell, and ended within 0.03 Å of the higher symmetry of space group P2/c.", "The crystal lies 39 meV per atom above another structure of this formula, one from OQMD in space group Cmmm.", "The crystal has moments on Ir, which has no U, and in our tests on such compounds so narrow a gap in r²SCAN+U was typically a seventh of HSE06's."]}, "run_times": {"this_property": ["Our DFT code, r²SCAN+U single point with Bader charges (24 atoms, 160 k-points, spin-polarised): 42 s on 16 vCPUs (AMD EPYC)."]}}